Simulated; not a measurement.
{"formula": "InSe2", "space_group": "Cmcm", "property": "electric field gradients and quadrupole couplings", "method": {"name": "r²SCAN", "program": "dft", "known_error": "In our tests on 74 crystals, 83 quadrupole couplings of various elements lay typically 10% from the measured ones, and within 25% four times in five, though small ones can be far off."}, "notes": ["The gradients are for atoms at rest. Vzz is the tensor's principal value of largest size. A coupling is the size of eQVzz/h, for the isotope's tabulated quadrupole moment Q (Stone, IAEA, INDC(NDS)-0833, 2021). A site's number counts its element's sites in the structure's order.", "Spin–orbit coupling is left out, which can move the gradients at and beside In. In our tests it moved some heavy elements' by next to nothing, and Bi's in Bi₂Se₃ by over half."], "caution": "Some of these results are doubtful; see the notes after them.", "structure": {"cell": {"a": 4.001, "b": 13.892, "c": 5.337}, "sites": [["In", "4c", 0, 0.1598, 0.25], ["Se", "4c", 0, 0.5192, 0.25], ["Se", "4c", 0, 0.7997, 0.25]], "relaxed_in": "r²SCAN", "starting_structure": "a calculated one from the Alexandria database"}, "values": {"sites": {"In": {"Vzz_1e21_V_per_m2": 0.54, "asymmetry": 0.84, "Vzz_axis": "along c (towards a neighbouring Se)", "isotope": "115In", "quadrupole_coupling_size_MHz": 10.1, "highest_NQR_line_MHz": 1.58}, "Se1": {"Vzz_1e21_V_per_m2": 39.8, "asymmetry": 0.04}, "Se2": {"Vzz_1e21_V_per_m2": 7.42, "asymmetry": 0.47}}}, "ground_state": {"method": "r²SCAN", "program": "dft", "energy_above_hull_meV_per_atom": 77, "magnetic_order": "none"}, "notes_on_the_results": {"notes": ["By Löwdin's projections, In's p orbital along the axis of Vzz holds 0.53 electrons, and the two across it 0.53 each on average. These counts move charge from anions to cations, so they compare only between sites with like neighbours, and to about 0.03 electron. In our tests an imbalance of under 0.2 electron followed the gradient poorly.", "At Se1 and Se2, a coarser mesh of k-points may change the gradient by up to a quarter, or by 0.04 × 10²¹ V/m² where it is small.", "Where the asymmetry is near 1, Vzz's sign and axis say little."]}, "run_times": {"this_property": ["r²SCAN single point with electric field gradients (6 atoms, 2,560 k-points): 21 s on 16 vCPUs (AMD EPYC).", "r²SCAN single point with electric field gradients (6 atoms, 1,296 k-points): 30 s on 4 vCPUs (AMD EPYC).", "r²SCAN single point (6 atoms, 576 k-points): 24 s on 4 vCPUs (AMD EPYC).", "Together these used 9.2 vCPU-minutes."]}}